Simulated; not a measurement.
{"fragment": "CH3O", "formula": "CH3O", "covered_by": "CO*, 6 in the cell, or 5.9 a nm²", "face": "Ru(0001)", "about": "Part of a network of reactions for the thermal atomic layer deposition of Ru on itself. The slab was cut from the crystal at rev-vdW-DF2's lattice (a = 2.711, c = 4.276 Å), and is 6.4 Å thick, with its lowest 50% of atoms held. In rev-vdW-DF2's tests of this slab with Cl, CO and an adatom, a finer k-mesh than the energies' moved an energy of adsorption by up to 0.01 eV (0.5%), a wider cell (where the site was the same) by 0.01 eV (0.6%), and more held layers by 0.07 eV (3.3%), where the percentages are of those energies' mean size.", "method": "Plane-wave PAW DFT in our DFT code. rev-vdW-DF2 made the structures and vibrations, from starts that learned potentials proposed, and r²SCAN+rVV10, optB88-vdW and RPBE are single points on those structures. optB88-vdW is close kin to rev-vdW-DF2, so their agreement shows little. RPBE has no dispersion, so it binds large fragments too weakly, to the slab and to each other. A star marks what is adsorbed. Energies are electronic, with no zero-point energy unless they say so. PET-MAD ran with D3 dispersion. The slab is Ru64, with its lowest 32 atoms held, in a cell of 1.02 nm² by 22.5 Å, with a dipole correction. Its k-mesh is 2×2 shifted for structures and 3×3 shifted for energies, which are extrapolated from a Gaussian smearing of 0.2 eV. Each energy had a search for lower electronic states. rev-vdW-DF2's also tested for a magnet, and the other methods have spin only where it found one. In a bond or a structure the slab's atoms are marked (s) and the layer's (l), and z is from the slab's highest atom under the layer alone. Atoms count as bonded within 1.22 times the sum of their covalent radii plus 0.1 Å, and hollows of different stacking aren't told apart. Wavenumbers are with the slab held still, so by the reduced mass the stretch of a bond to one of its atoms is too low, by up to about half where that atom is much the lighter. The layer is held still too, so the stretch of a heavy atom's bond to one of its light atoms can be several times too low. The layer's copies are spectators, and whatever the equation names is added to them. Every structure has that same count, which stay whole on the slab but are arranged anew, and its energy is taken against the layer alone, as its own search arranged it, which needn't be the lowest way. What is added can squeeze the spectators into the rest of a small cell, which can cost more than on a wide face at this coverage. Only a metal atom that is added, bare or in a complex, may bond to spectators, and not if one of its ligands is their like. Any other bond to one counts as another species, and so as another step. Whether such a layer would form, or last at a process's temperature, isn't tested here.", "the_layer_alone_in_rev-vdW-DF2": {"copies_by_their_bonds": {"C to 1 Ru": 6}}, "known_errors": ["Against 9 binding energies of H, O and small molecules on Ru, Rh and Ir, derived from measurements, the mean absolute error was 0.33 eV (29% of the mean size) in rev-vdW-DF2, 0.49 (43%) in r²SCAN+rVV10, 0.33 (29%) in optB88-vdW and 0.29 (25%) in RPBE. In rev-vdW-DF2, all of them were too strong. RPBE's error is mostly that of NH₃ and two alkanes, which it binds too weakly or not at all. In rev-vdW-DF2, 7 differences between them of over 0.2 eV (0.61 on average) were 25% off, and 100% had the right sign. So rev-vdW-DF2 missed our pass mark (0.2 eV and 25%, with differences under 50% off and 85% right in sign). Trends between faces are barely tested. No measured case had a halogen, a precursor or a large ligand, or was on Mo or a compound.", "That check is of clean faces. Among spectators only two values were checked, water's binding among O on Ru and CO's barrier to burning among O on Rh (with 0.44 of a layer, against the measured 0.5), and the mean absolute error was 0.18 eV (20% of the mean size) in rev-vdW-DF2, 0.33 (37%) in r²SCAN+rVV10, 0.18 (21%) in optB88-vdW and 0.27 (30%) in RPBE. These are too few for a pass.", "A lower arrangement may exist. A fragment that is no step's reactant has seldom had such a start.", "Of 161 random states and tops on covered faces, a search twice as long from another seed found one lower by over 0.1 eV for 29 (18%), by 1.12 eV at most, and only a higher one for 25. It found one for 1 of the 2 that had none.", "In 14 random cases with no spin in the narrower cells, VASP's r²SCAN+rVV10 gave the saddles' heights over their two ends within 0.008 eV of this program's on average (1.0% of their mean size), and 0.04 eV at worst."], "search": "The learned potential PET-MAD relaxed 72 starts, and then 32 changes to the lowest. Some were set aside, as it broke up (1 start); it bonded to a spectator (1 start). Another learned potential relaxed the lowest again. DFT relaxed 4 of the proposed structures.", "reaction": "CH4(g) + H2O(g) → CH3O* + 1.5 H2(g)", "its_energy_eV": {"covered": {"rev-vdW-DF2": 0.2, "r²SCAN+rVV10": 0.21, "optB88-vdW": 0.16, "RPBE": 1.36, "range": "1.20 eV, 249% of their mean size (0.05 eV without RPBE)", "signs": "agree"}, "clean": {"rev-vdW-DF2": 0.34, "r²SCAN+rVV10": 0.32, "optB88-vdW": 0.28, "RPBE": 1.18}}, "rise_from_the_clean_face_eV": {"rev-vdW-DF2": -0.14, "r²SCAN+rVV10": -0.11, "optB88-vdW": -0.11, "RPBE": 0.18, "range": "0.32 eV, 237% of their mean size (0.03 eV without RPBE)", "signs": "differ, but only by RPBE's"}, "in_rev-vdW-DF2": {"bonded": "O to 3 Ru", "bonded_on_the_clean_face": "O to 3 Ru", "bonds_to_the_slab_Å": {"O5–Ru(s)": [2.14, 2.16, 2.18]}, "own_bonds_Å": {"C1–H2": 1.1, "C1–H3": 1.1, "C1–H4": 1.1, "C1–O5": 1.45}, "bader_charge_e": -0.4, "bader_charges_e": {"C1": 0.44, "H2": 0.06, "H3": 0.05, "H4": 0.07, "O5": -1.01}, "work_function_eV": {"the_layer_alone": 6.17, "with_it": 5.85}, "wavenumbers_cm-1": "80 125 174 297 319 332 951 1120 1123 1414 1421 1425 2953 3038 3059", "to_the_nearest_spectators_Å": ["H2–O(l) 2.49", "H4–O(l) 2.61", "H3–O(l) 3.03"], "structure_Å": "C1 0.00 0.00 2.89; H2 -0.09 1.01 3.30; H3 0.98 -0.44 3.15; H4 -0.81 -0.64 3.26; O5 -0.10 0.08 1.45; Ru(s) -1.44 0.81 -0.11; Ru(s) -0.11 -1.47 -0.03; Ru(s) 1.20 0.81 -0.12; O(l) 0.44 3.42 2.97; O(l) -3.27 -1.46 3.01; O(l) 3.72 0.84 3.03"}, "run_times": ["a search for a fragment's layers with the learned potential PET-MAD (104 atoms): 2,716 s on 16 vCPUs (AMD EPYC).", "anneals by molecular dynamics, and relaxations with a learned potential, and not DFT (76 atoms): 101 s on one shared H100.", "relaxations with a learned potential, and not DFT, 2 runs (76 to 81 atoms): 2 s each on one shared H100.", "rev-vdW-DF2 relaxation of a slab in our DFT code, 8 runs (76 to 81 atoms): 64 to 195 s each on 16 vCPUs (AMD EPYC, Intel Xeon).", "rev-vdW-DF2 single point on a slab in our DFT code, with a search for lower electronic states, 3 runs (76 to 81 atoms): 46 to 503 s each on 16 vCPUs (AMD EPYC, Intel Xeon).", "a search for a fragment's poses with the learned potential PET-MAD (69 atoms): 95 s on 16 vCPUs (AMD EPYC).", "a search for a fragment's poses among spectators with the learned potential PET-MAD (81 atoms): 301 s on 16 vCPUs (Intel Xeon).", "r²SCAN+rVV10 single point on a slab in our DFT code, with a search for lower electronic states, 2 runs (76 to 81 atoms): 111 to 153 s each on 16 vCPUs (AMD EPYC).", "optB88-vdW single point on a slab in our DFT code, with a search for lower electronic states, 2 runs (76 to 81 atoms): 48 to 122 s each on 16 vCPUs (AMD EPYC, Intel Xeon).", "RPBE single point on a slab in our DFT code, with a search for lower electronic states, 2 runs (76 to 81 atoms): 41 to 64 s each on 16 vCPUs (AMD EPYC, Intel Xeon).", "rev-vdW-DF2 force constants of an adsorbate by finite differences in our DFT code (81 atoms): 771 s on 16 vCPUs (Intel Xeon)."]}